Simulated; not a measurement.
{"formula": "PdPtAg", "space_group": "P3m1", "property": "orbital make-up of the electronic states", "method": {"name": "r²SCAN, with Löwdin's projections of the states", "program": "our DFT code", "known_error": "In our tests on 61 crystals, our DFT code and VASP agreed within 0.05 eV on a centre and 1 point on a share nine times in ten, but another choice of orbitals often changes a share by 10 to 60% of itself, and typically moves a centre by 0.1 eV, or by 0.3 for an early metal's d and 0.7 for a metal's p."}, "notes": ["Our DFT code projects the states on free atoms' orbitals, made orthogonal by Löwdin's method, and our own script averages over energy, so counts and shares are approximate.", "A shell's centre is the mean energy of the middle 80% of its filled states, over all its element's atoms, and its marks are the means around their 10% and 90% points. Its count includes its share of the bonds, so a formally empty shell has one too.", "Energies are from the Fermi level, and states are counted down to −12 eV. A shell may have gaps between its marks, so its centre is a mean and needn't be a level. Weight in a distant band can pull a mark far out, and the centre too.", "Densities of states are of both spins, and are converged to about 5%, except beside narrow peaks and in dips. Those at the Fermi level are averaged over about 0.1 eV, so beside a steep edge they take in its tail.", "The rest of the states lies in shells that aren't named, such as most elements' outer s, or in no orbital, as between the atoms. Most metals' empty p shells aren't projected on, so their neighbours' counts and shares take in part of that weight.", "These states are calculated without spin–orbit coupling, which would split Pt 5d."], "structure": {"cell": {"a": 2.778, "c": 7.028}, "sites": [["Pd", "1a", 0, 0, 0], ["Pt", "1b", "1/3", "2/3", 0.329], ["Ag", "1c", "2/3", "1/3", 0.6683]], "relaxed_in": "r²SCAN", "starting_structure": "a calculated one from the Alexandria database"}, "values": {"filled_shells": {"Pd 4d": {"electrons_per_atom": 9.3, "centre_eV": -2.25, "lower_mark_eV": -4.5, "upper_mark_eV": -0.4}, "Pt 5d": {"electrons_per_atom": 9.0, "centre_eV": -2.86, "lower_mark_eV": -5.4, "upper_mark_eV": -0.5}, "Ag 4d": {"electrons_per_atom": 9.8, "centre_eV": -4.36, "lower_mark_eV": -5.9, "upper_mark_eV": -2.4}}, "states_at_the_fermi_level_per_eV_per_atom": 1.02, "mean_states_per_eV_per_atom_in_ranges_from_the_fermi_level": {"−1.5 to 0 eV": 1.44, "−0.3 to 0 eV": 1.48, "0 to 0.3 eV": 0.6, "0 to 1.5 eV": 0.35}, "shares_at_the_fermi_level_percent": {"Pd 4d": 52, "Pt 5d": 36, "Ag 4d": 4, "the rest": 9}, "states_at_the_fermi_level_per_eV_per_atom_of_its_element": {"Pd 4d": 1.59, "Pt 5d": 1.1, "Ag 4d": 0.12}}, "ground_state": {"method": "r²SCAN", "program": "our DFT code", "energy_above_hull_meV_per_atom": 28, "magnetic_order": "none"}, "notes_on_the_results": {"notes": ["Within 1.5 eV of the Fermi level the density of states, per eV and atom and averaged over about 0.1 eV, is highest (1.79) at −1.15 eV. Within 1.5 eV of the Fermi level it is lowest (0.27) at the upper end of that range."]}, "run_times": {"this_property": ["Our DFT code, r²SCAN single point with density of states (3 atoms, 1,125 k-points, 7,290-point k-mesh for the density of states): 37 s on 4 vCPUs (AMD EPYC)."]}}